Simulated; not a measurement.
{"formula": "MgFeV(P2O7)2", "space_group": "P1", "property": "infrared spectrum", "method": {"name": "r²SCAN+U (U = 2.5 eV on Fe and 1 eV on V), from the harmonic vibrations at Γ and the Born charges, with those charges from Berry phases, and with the electronic permittivity in HSE06", "program": "dft", "known_error": "In our tests of r²SCAN on 200 measured infrared and Raman lines of 41 crystals, half of the frequencies were within 1.6% and nine in ten within 7%, soft ones worst, but no intensity was compared with a measurement; none of those tests was on a magnet."}, "notes": ["In our tests HSE06's electronic permittivity was 5% below the measured one in MnO, and 7 to 25% below PBEsol+U's in four oxides.", "By symmetry, the optical modes are 60A, seen in both Raman and infrared spectra.", "Only a few kinds of bond are examined in naming a mode's motion, so it may also stretch others.", "The lines are at their harmonic, transverse frequencies. Stability away from Γ wasn't calculated. Intensities are areas, averaged over directions and for a mole of the formula as it's written. A relative one has the largest as 100. Only the main shares of the kinetic energy are given.", "The remaining notes are on the crystal's structure and ground state.", "In our tests on oxides, the gap in r²SCAN with a U missed measured ones by 0.5 eV on average, and was about as often too wide as too narrow.", "r²SCAN+U can choose the wrong magnetic order, or give one to a crystal that really has none."], "structure": {"cell": {"a": 4.85, "b": 6.878, "c": 8.245, "alpha": 90.44, "beta": 90.91, "gamma": 109.18}, "sites": [["Mg", "1a", -0.0012, 0.0039, -0.0023], ["Fe", "1a", 0.5796, 0.5604, 0.8564], ["V", "1a", 0.0235, 0.0294, 0.3794], ["P", "1a", 0.0252, 0.3906, 0.0886], ["P", "1a", 0.1947, 0.8153, 0.6845], ["P", "1a", 0.4203, 0.7914, 0.1873], ["P", "1a", 0.6094, 0.2113, 0.5907], ["O", "1a", 0.0719, 0.807, 0.516], ["O", "1a", 0.2034, 0.912, 0.1806], ["O", "1a", 0.202, 0.3418, 0.9485], ["O", "1a", 0.2371, 0.5541, 0.2097], ["O", "1a", 0.346, 0.6591, 0.7116], ["O", "1a", 0.4209, 0.2051, 0.4414], ["O", "1a", 0.4269, 0.0407, 0.7188], ["O", "1a", 0.5723, 0.8065, 0.0234], ["O", "1a", 0.6257, 0.8425, 0.3301], ["O", "1a", 0.6845, 0.4074, 0.6909], ["O", "1a", 0.7864, 0.4704, 0.0348], ["O", "1a", 0.8826, 0.1596, 0.5549], ["O", "1a", 0.9205, 0.1899, 0.1817], ["O", "1a", 0.9702, 0.8071, 0.8181]], "relaxed_in": "r²SCAN+U (U = 2.5 eV on Fe and 1 eV on V)", "starting_structure": "a calculated one from the Alexandria database"}, "values": {"infrared_active_lines": 60, "strongest_line_cm-1": 1151, "its_intensity_km_per_mol": 3669, "total_intensity_km_per_mol": 19493, "highest_polar_longitudinal_frequency_cm-1": 1286, "lines": [{"frequency_cm-1": 90, "symmetry": "A", "relative_intensity": 0, "raman_active": true, "kinetic_energy": "O 78%, P 17%"}, {"frequency_cm-1": 102, "symmetry": "A", "relative_intensity": 0, "raman_active": true, "kinetic_energy": "O 71%, P 22%"}, {"frequency_cm-1": 130, "symmetry": "A", "relative_intensity": 1, "raman_active": true, "kinetic_energy": "O 68%, P 17%"}, {"frequency_cm-1": 150, "symmetry": "A", "relative_intensity": 0, "raman_active": true, "kinetic_energy": "O 66%"}, {"frequency_cm-1": 155, "symmetry": "A", "relative_intensity": 3, "raman_active": true, "kinetic_energy": "O 51%, Mg 19%, Fe 15%"}, {"frequency_cm-1": 161, "symmetry": "A", "relative_intensity": 1, "raman_active": true, "kinetic_energy": "O 74%"}, {"frequency_cm-1": 174, "symmetry": "A", "relative_intensity": 0, "raman_active": true, "kinetic_energy": "O 61%"}, {"frequency_cm-1": 178, "symmetry": "A", "relative_intensity": 0, "raman_active": true, "kinetic_energy": "O 63%, P 20%"}, {"frequency_cm-1": 192, "symmetry": "A", "relative_intensity": 0, "raman_active": true, "kinetic_energy": "O 75%"}, {"frequency_cm-1": 195, "symmetry": "A", "relative_intensity": 2, "raman_active": true, "kinetic_energy": "O 58%, Fe 24%"}, {"frequency_cm-1": 206, "symmetry": "A", "relative_intensity": 1, "raman_active": true, "kinetic_energy": "O 68%"}, {"frequency_cm-1": 217, "symmetry": "A", "relative_intensity": 3, "raman_active": true, "kinetic_energy": "O 73%"}, {"frequency_cm-1": 225, "symmetry": "A", "relative_intensity": 3, "raman_active": true, "kinetic_energy": "O 50%, Fe 19%, Mg 17%"}, {"frequency_cm-1": 230, "symmetry": "A", "relative_intensity": 0, "raman_active": true, "kinetic_energy": "O 64%"}, {"frequency_cm-1": 236, "symmetry": "A", "relative_intensity": 3, "raman_active": true, "kinetic_energy": "O 66%"}, {"frequency_cm-1": 252, "symmetry": "A", "relative_intensity": 3, "raman_active": true, "kinetic_energy": "O 51%, V 25%, Fe 15%"}, {"frequency_cm-1": 271, "symmetry": "A", "relative_intensity": 1, "raman_active": true, "kinetic_energy": "O 59%, Mg 24%"}, {"frequency_cm-1": 275, "symmetry": "A", "relative_intensity": 7, "raman_active": true, "kinetic_energy": "O 52%, V 34%"}, {"frequency_cm-1": 283, "symmetry": "A", "relative_intensity": 1, "raman_active": true, "kinetic_energy": "O 54%, Fe 22%"}, {"frequency_cm-1": 312, "symmetry": "A", "relative_intensity": 7, "raman_active": true, "kinetic_energy": "O 67%, V 18%"}, {"frequency_cm-1": 315, "symmetry": "A", "relative_intensity": 4, "raman_active": true, "kinetic_energy": "O 45%, Mg 39%"}, {"frequency_cm-1": 330, "symmetry": "A", "relative_intensity": 15, "raman_active": true, "kinetic_energy": "O 60%"}, {"frequency_cm-1": 340, "symmetry": "A", "relative_intensity": 3, "raman_active": true, "kinetic_energy": "O 66%, Mg 19%", "motion": "bends P₂O₇ groups"}, {"frequency_cm-1": 361, "symmetry": "A", "relative_intensity": 3, "raman_active": true, "kinetic_energy": "O 81%", "motion": "bends P₂O₇ groups"}, {"frequency_cm-1": 372, "symmetry": "A", "relative_intensity": 2, "raman_active": true, "kinetic_energy": "O 82%", "motion": "bends P₂O₇ groups"}, {"frequency_cm-1": 381, "symmetry": "A", "relative_intensity": 11, "raman_active": true, "kinetic_energy": "O 80%", "motion": "bends P₂O₇ groups"}, {"frequency_cm-1": 394, "symmetry": "A", "relative_intensity": 12, "raman_active": true, "kinetic_energy": "O 68%"}, {"frequency_cm-1": 400, "symmetry": "A", "relative_intensity": 0, "raman_active": true, "kinetic_energy": "O 77%, Mg 18%", "motion": "bends P₂O₇ groups"}, {"frequency_cm-1": 418, "symmetry": "A", "relative_intensity": 11, "raman_active": true, "kinetic_energy": "O 64%, V 20%"}, {"frequency_cm-1": 450, "symmetry": "A", "relative_intensity": 3, "raman_active": true, "kinetic_energy": "O 78%", "motion": "bends P₂O₇ groups"}, {"frequency_cm-1": 461, "symmetry": "A", "relative_intensity": 3, "raman_active": true, "kinetic_energy": "O 89%", "motion": "bends P₂O₇ groups"}, {"frequency_cm-1": 471, "symmetry": "A", "relative_intensity": 1, "raman_active": true, "kinetic_energy": "O 80%", "motion": "bends P₂O₇ groups"}, {"frequency_cm-1": 485, "symmetry": "A", "relative_intensity": 2, "raman_active": true, "kinetic_energy": "O 80%, P 16%", "motion": "bends P₂O₇ groups"}, {"frequency_cm-1": 506, "symmetry": "A", "relative_intensity": 4, "raman_active": true, "kinetic_energy": "O 70%, P 20%", "motion": "bends P₂O₇ groups"}, {"frequency_cm-1": 525, "symmetry": "A", "relative_intensity": 15, "raman_active": true, "kinetic_energy": "O 65%, P 33%", "motion": "bends P₂O₇ groups"}, {"frequency_cm-1": 533, "symmetry": "A", "relative_intensity": 1, "raman_active": true, "kinetic_energy": "O 64%, P 30%", "motion": "bends P₂O₇ groups"}, {"frequency_cm-1": 541, "symmetry": "A", "relative_intensity": 0, "raman_active": true, "kinetic_energy": "O 68%, P 26%", "motion": "bends P₂O₇ groups"}, {"frequency_cm-1": 544, "symmetry": "A", "relative_intensity": 2, "raman_active": true, "kinetic_energy": "O 72%, P 22%", "motion": "bends P₂O₇ groups"}, {"frequency_cm-1": 558, "symmetry": "A", "relative_intensity": 13, "raman_active": true, "kinetic_energy": "O 65%, P 26%", "motion": "bends P₂O₇ groups"}, {"frequency_cm-1": 568, "symmetry": "A", "relative_intensity": 2, "raman_active": true, "kinetic_energy": "O 69%, P 21%", "motion": "bends P₂O₇ groups"}, {"frequency_cm-1": 589, "symmetry": "A", "relative_intensity": 5, "raman_active": true, "kinetic_energy": "O 70%, P 25%", "motion": "bends P₂O₇ groups"}, {"frequency_cm-1": 594, "symmetry": "A", "relative_intensity": 11, "raman_active": true, "kinetic_energy": "O 64%, P 29%", "motion": "bends P₂O₇ groups"}, {"frequency_cm-1": 617, "symmetry": "A", "relative_intensity": 1, "raman_active": true, "kinetic_energy": "O 72%, P 23%", "motion": "bends P₂O₇ groups"}, {"frequency_cm-1": 638, "symmetry": "A", "relative_intensity": 3, "raman_active": true, "kinetic_energy": "O 71%, P 23%", "motion": "bends P₂O₇ groups"}, {"frequency_cm-1": 752, "symmetry": "A", "relative_intensity": 5, "raman_active": true, "kinetic_energy": "P 53%, O 46%", "motion": "stretches P–O symmetrically"}, {"frequency_cm-1": 774, "symmetry": "A", "relative_intensity": 0, "raman_active": true, "kinetic_energy": "O 51%, P 48%", "motion": "stretches P–O symmetrically"}, {"frequency_cm-1": 908, "symmetry": "A", "relative_intensity": 40, "raman_active": true, "kinetic_energy": "O 81%, P 19%", "motion": "stretches P–O antisymmetrically"}, {"frequency_cm-1": 949, "symmetry": "A", "relative_intensity": 14, "raman_active": true, "kinetic_energy": "O 82%, P 18%", "motion": "stretches P–O"}, {"frequency_cm-1": 998, "symmetry": "A", "relative_intensity": 28, "raman_active": true, "kinetic_energy": "O 74%, P 25%", "motion": "stretches P–O antisymmetrically"}, {"frequency_cm-1": 1002, "symmetry": "A", "relative_intensity": 25, "raman_active": true, "kinetic_energy": "O 67%, P 32%", "motion": "stretches P–O antisymmetrically"}, {"frequency_cm-1": 1028, "symmetry": "A", "relative_intensity": 12, "raman_active": true, "kinetic_energy": "O 64%, P 35%", "motion": "stretches P–O antisymmetrically"}, {"frequency_cm-1": 1048, "symmetry": "A", "relative_intensity": 34, "raman_active": true, "kinetic_energy": "O 70%, P 30%", "motion": "stretches P–O"}, {"frequency_cm-1": 1049, "symmetry": "A", "relative_intensity": 29, "raman_active": true, "kinetic_energy": "O 81%, P 18%", "motion": "stretches P–O"}, {"frequency_cm-1": 1070, "symmetry": "A", "relative_intensity": 16, "raman_active": true, "kinetic_energy": "O 75%, P 25%", "motion": "stretches P–O"}, {"frequency_cm-1": 1081, "symmetry": "A", "relative_intensity": 11, "raman_active": true, "kinetic_energy": "O 76%, P 23%", "motion": "stretches P–O"}, {"frequency_cm-1": 1110, "symmetry": "A", "relative_intensity": 29, "raman_active": true, "kinetic_energy": "O 66%, P 34%", "motion": "stretches P–O antisymmetrically"}, {"frequency_cm-1": 1130, "symmetry": "A", "relative_intensity": 1, "raman_active": true, "kinetic_energy": "O 72%, P 28%", "motion": "stretches P–O"}, {"frequency_cm-1": 1151, "symmetry": "A", "relative_intensity": 100, "raman_active": true, "kinetic_energy": "O 60%, P 40%", "motion": "stretches P–O antisymmetrically"}, {"frequency_cm-1": 1164, "symmetry": "A", "relative_intensity": 13, "raman_active": true, "kinetic_energy": "O 64%, P 36%", "motion": "stretches P–O antisymmetrically"}, {"frequency_cm-1": 1247, "symmetry": "A", "relative_intensity": 4, "raman_active": true, "kinetic_energy": "O 59%, P 41%", "motion": "stretches P–O antisymmetrically"}]}, "ground_state": {"method": "r²SCAN+U", "program": "dft", "energy_above_hull_meV_per_atom": 27, "magnetic_order": "ferrimagnetic"}, "notes_on_the_results": {"notes": ["The Born charges, as means over directions and each element's atoms, are 2.14 for Mg, 3.81 for Fe, 3.73 for V, 3.97 for P and −1.83 for O. A line's dipole needn't follow from the mean Born charges, since their principal values run from 2.95 to 4.40 for V, from 2.91 to 5.05 for P and from −3.92 to −0.88 for O."]}, "run_times": {"this_property": ["r²SCAN+U finite-difference Γ-point phonons with their ground state (21 atoms, 96 k-points, spin-polarised): 2.8 h on 16 vCPUs (Intel Xeon).", "r²SCAN+U single point with Berry-phase polarisation, 127 runs (21 atoms, 240 k-points, spin-polarised): 33 s to 3.4 min each on 16 vCPUs, summing to 3.4 h.", "HSE06 single point (21 atoms, 40 k-points, spin-polarised): 11 min on 16 vCPUs (Intel Xeon).", "HSE06 DFPT permittivity and Born charges with their ground state (21 atoms, 40 k-points, further k-points of its own for the field's response, spin-polarised): 15 min on 32 vCPUs (Intel Xeon).", "Together these used 109 vCPU-hours."]}}